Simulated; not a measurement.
{"formula": "NaRa4Sb3O12", "space_group": "Im-3m", "property": "relaxed structure and formation energy", "method": {"name": "r²SCAN", "program": "dft", "known_error": "On oxides and halides in our tests, it missed measured formation enthalpies by 0.07 eV per atom and volumes by 1% on average."}, "notes": ["A learned potential took the relaxation's first steps, and DFT finished it. No distortion of lower symmetry was looked for, except any that an order of spins or orbitals brings, so the crystal may be unstable against one.", "The values with spin–orbit coupling rest on a further run, with no atom moved. All the others leave it out.", "The hull is built from a list of measured and predicted phases of these elements, in the same method. Most of those were relaxed by a learned potential and then loosely by DFT, which in a few left the potential's cell as it was.", "A label such as O1 counts that element's sites, in the structure's order.", "The formation energy is relative to bcc Na, bcc Ra, rhombohedral Sb and O₂ molecules.", "Our list of phases has no other structure of this formula, so none was compared.", "Nearly all the compounds of Ra from which the hull is built are copies of like elements' compounds, so a missing competing phase is likelier than usual.", "Radium has no stable isotope, so this crystal is radioactive.", "The gap in r²SCAN is typically 20 to 30% too narrow, by our tests."], "caution": "Some of these results are doubtful; see the notes after them.", "structure": {"cell": {"a": 8.422}, "sites": [["Na", "2a", 0, 0, 0], ["Ra", "8c", 0.25, 0.25, 0.25], ["Sb", "6b", 0, 0.5, 0.5], ["O", "12d", 0.25, 0, 0.5], ["O", "12e", 0.2752, 0, 0]], "relaxed_in": "r²SCAN", "before_relaxation": {"source": "a guess, made by putting other elements into another crystal's structure, with its cell estimated from like compounds, by learned potentials and a fit to DFT's volumes", "space_group": "Im-3m", "cell": {"a": 8.48}, "sites": [["Na", "2a", 0, 0, 0], ["Ra", "8c", 0.25, 0.25, 0.25], ["Sb", "6b", 0, 0.5, 0.5], ["O", "12d", 0.25, 0, 0.5], ["O", "12e", 0.2729, 0, 0]]}}, "values": {"formation_energy_eV_per_atom": -2.288, "energy_above_hull_meV_per_atom": 0, "cohesive_energy_eV_per_atom": 4.72, "band_gap_eV": 2.3, "density_g_per_cm3": 8.25, "volume_Å3_per_atom": 14.93, "magnetic_order": "none", "formation_energy_with_spin_orbit_eV_per_atom": -2.28, "band_gap_with_spin_orbit_eV": 2.3, "dimensions_of_bonding": 3, "is_polar": false, "nearest_neighbours_Å": {"Sb–O": 1.89, "Na–O": 2.32, "Ra–O": 2.98}, "neighbours": {"Na": "6 O at 2.32 Å [NaO₆ octahedron]", "Ra": "12 O (6 at 2.98 and 6 at 2.99 Å) [RaO₁₂ cuboctahedron]", "Sb": "6 O (2 at 1.89 and 4 at 2.11 Å)", "O1": "2 Sb at 2.11 Å (180° apart) and 4 Ra at 2.98 Å", "O2": "1 Sb at 1.89 Å, 1 Na at 2.32 Å and 4 Ra at 2.99 Å"}, "shortest_distances_of_other_pairs_Å": {"Na–Ra": 3.65, "Ra–Sb": 3.65}, "lowest_mixture_of_other_formulas": [{"formula": "Ra4Sb2O9", "space_group": "P6_3/mmc", "share_of_atoms": 0.667, "formation_energy_eV_per_atom": -2.391, "structure_is_by_analogy": true}, {"formula": "RaSb2O6", "space_group": "P-31m", "share_of_atoms": 0.2, "formation_energy_eV_per_atom": -2.045, "structure_is_by_analogy": true}, {"formula": "Na3SbO4", "space_group": "P2/c", "share_of_atoms": 0.133, "formation_energy_eV_per_atom": -1.829, "structure_is_from": "the Materials Project"}], "energy_above_that_mixture_meV_per_atom": -42}, "notes_on_the_results": {"notes": ["Through its 6 O, Na shares faces with 8 Ra, and corners with 6 Sb. Through its 12 O, Ra shares faces with 2 Na, 6 Ra and 6 Sb, and corners with 12 Ra. Through its 6 O, Sb shares faces with 8 Ra, and corners with 2 Na and 4 Sb (Sb–O–Sb 180°).", "The relaxed crystal is itself among the listed phases, one built by analogy with a form of NaBa₄Sb₃O₁₂.", "No moments survive from a start with parallel spins.", "Whether the band gap is direct is left open, since the calculated cell is nearly 4 copies of a smaller one, whose bands it folds together."]}, "run_times": {"relaxation_and_ground_state": ["The learned potential PET-MAD, first guess at the structure, which DFT may not use (20 atoms): 19 s on 4 vCPUs (AMD EPYC).", "r²SCAN single point, 3 runs (20 atoms): from 11 s (3×3×3 k-mesh) to 50 s (32 k-points, spin-polarised) on 4 vCPUs (Intel Xeon), summing to 78 s.", "r²SCAN relaxation (20 atoms, 32 k-points, 4 steps): 47 s on 4 vCPUs (Intel Xeon).", "r²SCAN single point with band energies, 2 runs (20 atoms, 32 k-points): 20 s (bands at 4 k-points) and 33 s (bands at 20 k-points) on 4 vCPUs (Intel Xeon).", "r²SCAN+SOC single point with band energies (20 atoms, 3×3×3 k-mesh, bands at 6 k-points): 57 s on 16 vCPUs (Intel Xeon).", "Together these used 28 vCPU-minutes."]}}